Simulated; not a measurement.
{"material": "amorphous B₀.₆Ti₀.₄O₁.₇ on GaAs", "family": "amorphous insulators on silicon, germanium and other cubic channels", "design": {"channel": "GaAs", "host": "B", "guest": "Ti", "share": 0.4, "nitrogen": 0}, "what": "one periodic stack of amorphous B₀.₆Ti₀.₄O₁.₇ and GaAs(001), with two interfaces", "formula": "Ga48Ti23As40B34O109", "method": "A stack is periodic, with two abrupt interfaces on GaAs(001), and has no native oxide, interlayer, hydrogen or fixed charge. Both of the channel's faces end in Ga. The insulator has just enough extra anions to take the electrons of the faces' cut bonds. The insulator was melted and quenched between the faces by the learned potential PET-MAD, with every mass set to 25 u, under restraints that keep the channel whole, its back bonds free of anions, the anions apart and the film unpolarised. Then r²SCAN relaxed it for up to about eight steps at one k-point, with the channel's inner planes held, and lined up the two sides by the potentials at their atoms. The insulator's edges are medians over 6 cells of the glass alone, which PET-MAD quenched and r²SCAN relaxed. They are from PBE0 with 1/ε∞ of exact exchange, in one snapshot of PET-MAD's zero-point and 300 K vibrations. The channel's edges are HSE06's at r²SCAN's lattice, with the valence edge raised as spin–orbit coupling raises r²SCAN's. The code is our DFT code, but for the channel's lattice and spin–orbit shift and the glass's ε∞, which are VASP's.", "check_against_measurements": {"summary": "This method failed its check, against internal photoemission from one group on 12 channels and photoemission from seven groups on silicon. Between channels, a change in the insulator's conduction edge over the channel's valence edge was 0.68 eV off (root mean square), where 0.5 was allowed and predicting no change gives 0.70. A change of insulator was 0.69 eV off for electrons, against 0.64, and 0.87 for holes, against 0.92. Without silica, both were about twice as far off as predicting no change. Against internal photoemission, the conduction edges of insulators other than silica lay 0.5 eV too low on silicon, on average, and 0.5 eV too high on germanium. Barriers for holes were 0.7 eV too high on average, and Al₂O₃'s and HfO₂'s on silicon 0.9 to 2.3 eV too high. Nine of the alloy channels weren't compared, SiGe among them. The channel's gap, which the barrier for electrons subtracts, is unchecked, as are the density, the permittivity and the bonds.", "properties": {}}, "caveats": ["The potential feels no long-range field, and it sets where the ions near the interface end up, and so the interface's dipole. Melting eight pairs again in r²SCAN moved their mean barriers by up to 0.7 eV, and the standard errors leave that out.", "A stack has a gap if r²SCAN gives it over 0.3 eV at its one k-point. The others are averaged in, and the mean is unsound if they are the majority.", "By our own rule, a cell is partly crystallised if its cations' strongest Bragg peak is over half a perfect crystal's. Glassy ones have 0.15 to 0.4 of it, and some lie between.", "The hybrid's gaps of these glasses can miss those of real films by about 2 eV either way. Silica's is 9.9 eV against a measured 8.9 (Afanas'ev and Stesmans, 2000)."], "this_stack": {"electron_barrier_ev": 1.325, "hole_barrier_ev": 3.972, "r2scan_gap_at_one_k_point_ev": 0.946}, "mean_of_all_stacks": {"electron_barrier_ev": 1.27, "hole_barrier_ev": 4.026, "percent_with_a_gap": 90.0}, "partly_crystallised": false, "strongest_bragg_peak_of_the_cations": 0.142, "mean_atom_of_the_channel_faces": {"bonds_to_insulator_anions": 2.25, "bonds_to_insulator_cations": 0.062, "bonds_along_the_face": 0.0, "share_with_under_four_bonds": 0.0}, "largest_force_left_ev_angstrom": 0.652, "quench_ps": 13.8, "structure_from_learned_potential": {"lattice_angstrom": [[11.336, 0.0, 0.0], [0.0, 11.336, 0.0], [0.0, 0.0, 34.525]], "sites_fractional": [["Ga", 0.9801, 0.9594, 0.4082], ["Ga", 0.2599, 0.2884, 0.4052], ["Ga", 0.9597, 0.5324, 0.432], ["Ga", 0.2753, 0.7624, 0.3987], ["Ga", 0.4874, 0.9923, 0.4127], ["Ga", 0.7264, 0.2281, 0.4084], ["Ga", 0.5003, 0.492, 0.399], ["Ga", 0.7505, 0.7619, 0.408], ["As", 0.1087, 0.3951, 0.372], ["As", 0.3695, 0.1284, 0.3715], ["As", 0.1231, 0.8707, 0.3643], ["As", 0.3773, 0.6201, 0.3618], ["As", 0.6312, 0.3663, 0.3648], ["As", 0.8819, 0.123, 0.373], ["As", 0.6161, 0.8788, 0.3688], ["As", 0.8723, 0.6207, 0.3719], ["Ga", 0.0074, 0.2547, 0.3305], ["Ga", 0.251, 0.0061, 0.328], ["Ga", 0.9938, 0.7423, 0.3276], ["Ga", 0.2386, 0.4911, 0.3269], ["Ga", 0.4954, 0.2434, 0.3279], ["Ga", 0.7512, 0.0021, 0.3296], ["Ga", 0.504, 0.7535, 0.326], ["Ga", 0.7536, 0.5003, 0.3279], ["As", 0.125, 0.125, 0.2873], ["As", 0.375, 0.375, 0.2873], ["As", 0.125, 0.625, 0.2873], ["As", 0.375, 0.875, 0.2873], ["As", 0.625, 0.125, 0.2873], ["As", 0.875, 0.375, 0.2873], ["As", 0.625, 0.625, 0.2873], ["As", 0.875, 0.875, 0.2873], ["Ga", 0.0, 0.0, 0.2463], ["Ga", 0.25, 0.25, 0.2463], ["Ga", 0.0, 0.5, 0.2463], ["Ga", 0.25, 0.75, 0.2463], ["Ga", 0.5, 0.0, 0.2463], ["Ga", 0.75, 0.25, 0.2463], ["Ga", 0.5, 0.5, 0.2463], ["Ga", 0.75, 0.75, 0.2463], ["As", 0.125, 0.375, 0.2052], ["As", 0.375, 0.125, 0.2052], ["As", 0.125, 0.875, 0.2052], ["As", 0.375, 0.625, 0.2052], ["As", 0.625, 0.375, 0.2052], ["As", 0.875, 0.125, 0.2052], ["As", 0.625, 0.875, 0.2052], ["As", 0.875, 0.625, 0.2052], ["Ga", 0.0, 0.25, 0.1642], ["Ga", 0.25, 0.0, 0.1642], ["Ga", 0.0, 0.75, 0.1642], ["Ga", 0.25, 0.5, 0.1642], ["Ga", 0.5, 0.25, 0.1642], ["Ga", 0.75, 0.0, 0.1642], ["Ga", 0.5, 0.75, 0.1642], ["Ga", 0.75, 0.5, 0.1642], ["As", 0.125, 0.125, 0.1231], ["As", 0.375, 0.375, 0.1231], ["As", 0.125, 0.625, 0.1231], ["As", 0.375, 0.875, 0.1231], ["As", 0.625, 0.125, 0.1231], ["As", 0.875, 0.375, 0.1231], ["As", 0.625, 0.625, 0.1231], ["As", 0.875, 0.875, 0.1231], ["Ga", 0.006, 0.001, 0.0807], ["Ga", 0.2548, 0.2429, 0.0812], ["Ga", 0.9984, 0.5006, 0.0838], ["Ga", 0.2526, 0.7503, 0.0816], ["Ga", 0.5054, 0.9948, 0.0831], ["Ga", 0.7509, 0.2492, 0.0789], ["Ga", 0.5, 0.4994, 0.0804], ["Ga", 0.7522, 0.7474, 0.0836], ["As", 0.1293, 0.3823, 0.0449], ["As", 0.3835, 0.1113, 0.0413], ["As", 0.1372, 0.8787, 0.0392], ["As", 0.3815, 0.633, 0.0386], ["As", 0.6135, 0.3697, 0.0373], ["As", 0.8949, 0.1346, 0.0381], ["As", 0.6316, 0.8709, 0.0435], ["As", 0.873, 0.6236, 0.0425], ["Ga", 0.0054, 0.2869, 0.9967], ["Ga", 0.2904, 0.9749, 0.9949], ["Ga", 0.0245, 0.7288, 0.0062], ["Ga", 0.224, 0.5327, 0.0043], ["Ga", 0.466, 0.2539, 0.9956], ["Ga", 0.7569, 0.0036, 0.0073], ["Ga", 0.5143, 0.7549, 0.9971], ["Ga", 0.7326, 0.5118, 0.0019], ["Ti", 0.6975, 0.8127, 0.7329], ["O", 0.0282, 0.8188, 0.66], ["O", 0.8706, 0.1112, 0.701], ["O", 0.3289, 0.4848, 0.6924], ["B", 0.1366, 0.635, 0.8856], ["O", 0.6056, 0.1249, 0.423], ["O", 0.957, 0.6936, 0.7256], ["O", 0.1414, 0.1237, 0.5935], ["B", 0.3589, 0.025, 0.5987], ["O", 0.2141, 0.6944, 0.7155], ["O", 0.9365, 0.1571, 0.6065], ["O", 0.2878, 0.9273, 0.5974], ["O", 0.4051, 0.8749, 0.9718], ["B", 0.224, 0.323, 0.9637], ["O", 0.9389, 0.3353, 0.6424], ["Ti", 0.1839, 0.0417, 0.5482], ["B", 0.9174, 0.8422, 0.6487], ["O", 0.4376, 0.059, 0.6251], ["O", 0.2702, 0.1039, 0.7366], ["O", 0.0044, 0.4609, 0.8367], ["O", 0.6125, 0.6098, 0.8856], ["B", 0.1448, 0.6965, 0.53], ["O", 0.513, 0.6479, 0.4927], ["O", 0.9296, 0.5148, 0.7766], ["O", 0.7583, 0.9784, 0.5808], ["O", 0.0918, 0.9121, 0.7394], ["O", 0.1187, 0.6268, 0.9805], ["O", 0.1485, 0.0559, 0.8115], ["O", 0.4642, 0.7089, 0.6989], ["B", 0.8243, 0.3447, 0.4716], ["O", 0.5259, 0.9871, 0.9233], ["O", 0.4238, 0.735, 0.5632], ["Ti", 0.6504, 0.8957, 0.4922], ["Ti", 0.9936, 0.3418, 0.8715], ["O", 0.6216, 0.6262, 0.9838], ["O", 0.2117, 0.2704, 0.4559], ["Ti", 0.4793, 0.0188, 0.8692], ["O", 0.8277, 0.8682, 0.5098], ["O", 0.9636, 0.7944, 0.9555], ["O", 0.8576, 0.8697, 0.4292], ["O", 0.5922, 0.5757, 0.4327], ["O", 0.7381, 0.2605, 0.4624], ["O", 0.3891, 0.3913, 0.4236], ["O", 0.6567, 0.757, 0.4567], ["B", 0.5037, 0.9314, 0.786], ["B", 0.2072, 0.1653, 0.4729], ["O", 0.403, 0.8507, 0.8974], ["Ti", 0.1333, 0.0522, 0.7594], ["O", 0.4726, 0.1535, 0.7325], ["O", 0.7299, 0.4419, 0.7334], ["Ti", 0.6158, 0.1255, 0.9387], ["O", 0.5014, 0.3262, 0.7707], ["O", 0.239, 0.9169, 0.515], ["B", 0.5189, 0.7994, 0.6813], ["O", 0.5775, 0.843, 0.5336], ["B", 0.986, 0.4329, 0.6608], ["Ti", 0.5945, 0.1486, 0.4783], ["B", 0.4699, 0.8753, 0.9343], ["O", 0.263, 0.4443, 0.9541], ["O", 0.322, 0.3855, 0.6131], ["O", 0.3528, 0.8831, 0.4259], ["B", 0.8478, 0.9958, 0.6983], ["B", 0.0254, 0.0982, 0.5895], ["O", 0.5329, 0.9792, 0.4667], ["O", 0.6893, 0.3844, 0.8898], ["O", 0.7388, 0.6696, 0.7441], ["O", 0.8139, 0.9239, 0.7276], ["O", 0.22, 0.0287, 0.9512], ["O", 0.1618, 0.5212, 0.8985], ["O", 0.0195, 0.1551, 0.7467], ["B", 0.534, 0.7918, 0.5665], ["O", 0.5814, 0.8684, 0.7641], ["Ti", 0.856, 0.5543, 0.7325], ["O", 0.6409, 0.8041, 0.6806], ["O", 0.1119, 0.29, 0.9561], ["O", 0.3428, 0.094, 0.8638], ["Ti", 0.3707, 0.7033, 0.8776], ["B", 0.8723, 0.2948, 0.5394], ["O", 0.8018, 0.9259, 0.9631], ["B", 0.5446, 0.2414, 0.745], ["O", 0.88, 0.3799, 0.9808], ["O", 0.8654, 0.177, 0.5327], ["O", 0.789, 0.7624, 0.9202], ["O", 0.893, 0.6592, 0.4601], ["O", 0.4351, 0.6696, 0.8309], ["O", 0.2218, 0.6239, 0.507], ["O", 0.6562, 0.2439, 0.7315], ["O", 0.1757, 0.7144, 0.5672], ["O", 0.5892, 0.1348, 0.8675], ["O", 0.7806, 0.5253, 0.9485], ["O", 0.3843, 0.4534, 0.4883], ["O", 0.8593, 0.2824, 0.7402], ["Ti", 0.6698, 0.6612, 0.9313], ["O", 0.5917, 0.8004, 0.6002], ["Ti", 0.671, 0.491, 0.853], ["B", 0.4213, 0.3685, 0.4627], ["B", 0.1634, 0.9579, 0.9263], ["O", 0.1721, 0.1508, 0.5112], ["O", 0.5295, 0.4929, 0.814], ["B", 0.1749, 0.6265, 0.4668], ["O", 0.0998, 0.4657, 0.6497], ["O", 0.6418, 0.1011, 0.9885], ["O", 0.4319, 0.2908, 0.5622], ["O", 0.901, 0.3408, 0.5749], ["O", 0.6549, 0.3392, 0.8197], ["O", 0.9259, 0.4112, 0.9137], ["B", 0.7469, 0.3252, 0.7351], ["Ti", 0.7154, 0.8869, 0.624], ["O", 0.2113, 0.7271, 0.4483], ["O", 0.0513, 0.7417, 0.5124], ["O", 0.0565, 0.9162, 0.4564], ["O", 0.2154, 0.6956, 0.8637], ["B", 0.9269, 0.2796, 0.6085], ["O", 0.35, 0.0939, 0.5649], ["Ti", 0.0737, 0.778, 0.7109], ["O", 0.8752, 0.3975, 0.4405], ["O", 0.1099, 0.5403, 0.453], ["B", 0.9138, 0.5046, 0.8151], ["O", 0.7563, 0.1717, 0.9165], ["O", 0.3559, 0.5848, 0.914], ["Ti", 0.724, 0.2389, 0.8704], ["O", 0.4537, 0.8882, 0.6638], ["O", 0.5144, 0.9363, 0.8252], ["Ti", 0.2966, 0.7592, 0.597], ["O", 0.3934, 0.5812, 0.7701], ["O", 0.0087, 0.01, 0.5602], ["Ti", 0.9361, 0.7984, 0.4777], ["B", 0.4486, 0.5835, 0.8041], ["B", 0.2603, 0.5154, 0.9213], ["O", 0.2399, 0.0665, 0.4523], ["B", 0.866, 0.4368, 0.9459], ["B", 0.8456, 0.8312, 0.9466], ["B", 0.3876, 0.3874, 0.5807], ["O", 0.8538, 0.3717, 0.509], ["O", 0.0372, 0.688, 0.9005], ["O", 0.5181, 0.2456, 0.9455], ["O", 0.4122, 0.4957, 0.5638], ["O", 0.5531, 0.78, 0.9414], ["O", 0.153, 0.8363, 0.9327], ["O", 0.7155, 0.0461, 0.5001], ["Ti", 0.1824, 0.1047, 0.8594], ["O", 0.1263, 0.2515, 0.8678], ["O", 0.8076, 0.5369, 0.8322], ["B", 0.914, 0.1812, 0.7305], ["O", 0.9269, 0.4891, 0.6885], ["O", 0.856, 0.9462, 0.6607], ["O", 0.4918, 0.2786, 0.4711], ["B", 0.0542, 0.7706, 0.9282], ["O", 0.2931, 0.6465, 0.6322], ["B", 0.5618, 0.3786, 0.7993], ["B", 0.4387, 0.1767, 0.5516], ["B", 0.5079, 0.9854, 0.6474], ["Ti", 0.8396, 0.02, 0.5403], ["Ti", 0.2544, 0.4921, 0.647], ["Ti", 0.3493, 0.6197, 0.7209], ["Ti", 0.3943, 0.5761, 0.5198], ["B", 0.3836, 0.0834, 0.7465], ["O", 0.8464, 0.7836, 0.6234], ["O", 0.5194, 0.1353, 0.5275], ["O", 0.4091, 0.986, 0.7685], ["O", 0.6241, 0.0059, 0.6468], ["O", 0.3046, 0.2666, 0.9841], ["O", 0.1159, 0.9993, 0.8926], ["B", 0.5853, 0.6561, 0.4612], ["O", 0.8754, 0.2517, 0.8517], ["Ti", 0.2241, 0.9108, 0.4641]]}, "structure_after_r2scan": {"lattice_angstrom": [[11.336, 0.0, 0.0], [0.0, 11.336, 0.0], [0.0, 0.0, 34.525]], "sites_fractional": [["Ga", 0.9755, 0.9648, 0.4095], ["Ga", 0.2602, 0.286, 0.4008], ["Ga", 0.9486, 0.5428, 0.4336], ["Ga", 0.2718, 0.7694, 0.3991], ["Ga", 0.4869, 0.9969, 0.4143], ["Ga", 0.7223, 0.233, 0.4085], ["Ga", 0.4997, 0.497, 0.4012], ["Ga", 0.7471, 0.7673, 0.4102], ["As", 0.1056, 0.3956, 0.372], ["As", 0.3706, 0.1269, 0.3705], ["As", 0.1193, 0.8762, 0.365], ["As", 0.3751, 0.6238, 0.3637], ["As", 0.6281, 0.3716, 0.3656], ["As", 0.8788, 0.1271, 0.3738], ["As", 0.6139, 0.8804, 0.3701], ["As", 0.868, 0.627, 0.3733], ["Ga", 0.0069, 0.2553, 0.3299], ["Ga", 0.2504, 0.0051, 0.3274], ["Ga", 0.9945, 0.7437, 0.3279], ["Ga", 0.2391, 0.492, 0.3273], ["Ga", 0.4965, 0.2453, 0.3276], ["Ga", 0.7504, 0.0025, 0.33], ["Ga", 0.5033, 0.7531, 0.3266], ["Ga", 0.754, 0.5018, 0.3282], ["As", 0.125, 0.125, 0.2873], ["As", 0.375, 0.375, 0.2873], ["As", 0.125, 0.625, 0.2873], ["As", 0.375, 0.875, 0.2873], ["As", 0.625, 0.125, 0.2873], ["As", 0.875, 0.375, 0.2873], ["As", 0.625, 0.625, 0.2873], ["As", 0.875, 0.875, 0.2873], ["Ga", 0.0, 0.0, 0.2463], ["Ga", 0.25, 0.25, 0.2463], ["Ga", 0.0, 0.5, 0.2463], ["Ga", 0.25, 0.75, 0.2463], ["Ga", 0.5, 0.0, 0.2463], ["Ga", 0.75, 0.25, 0.2463], ["Ga", 0.5, 0.5, 0.2463], ["Ga", 0.75, 0.75, 0.2463], ["As", 0.125, 0.375, 0.2052], ["As", 0.375, 0.125, 0.2052], ["As", 0.125, 0.875, 0.2052], ["As", 0.375, 0.625, 0.2052], ["As", 0.625, 0.375, 0.2052], ["As", 0.875, 0.125, 0.2052], ["As", 0.625, 0.875, 0.2052], ["As", 0.875, 0.625, 0.2052], ["Ga", 0.0, 0.25, 0.1642], ["Ga", 0.25, 0.0, 0.1642], ["Ga", 0.0, 0.75, 0.1642], ["Ga", 0.25, 0.5, 0.1642], ["Ga", 0.5, 0.25, 0.1642], ["Ga", 0.75, 0.0, 0.1642], ["Ga", 0.5, 0.75, 0.1642], ["Ga", 0.75, 0.5, 0.1642], ["As", 0.125, 0.125, 0.1231], ["As", 0.375, 0.375, 0.1231], ["As", 0.125, 0.625, 0.1231], ["As", 0.375, 0.875, 0.1231], ["As", 0.625, 0.125, 0.1231], ["As", 0.875, 0.375, 0.1231], ["As", 0.625, 0.625, 0.1231], ["As", 0.875, 0.875, 0.1231], ["Ga", 0.0046, 0.0013, 0.0811], ["Ga", 0.2547, 0.2427, 0.0816], ["Ga", 0.9979, 0.5008, 0.084], ["Ga", 0.2521, 0.7501, 0.082], ["Ga", 0.5044, 0.9955, 0.0831], ["Ga", 0.7504, 0.2487, 0.0792], ["Ga", 0.5007, 0.4979, 0.0809], ["Ga", 0.7518, 0.7475, 0.0838], ["As", 0.1276, 0.3802, 0.0455], ["As", 0.3789, 0.11, 0.0416], ["As", 0.1341, 0.8781, 0.04], ["As", 0.3794, 0.6296, 0.0397], ["As", 0.6119, 0.3666, 0.0376], ["As", 0.8924, 0.133, 0.0384], ["As", 0.6282, 0.8683, 0.0441], ["As", 0.8707, 0.6219, 0.0428], ["Ga", 0.002, 0.2851, 0.9978], ["Ga", 0.2844, 0.9717, 0.9962], ["Ga", 0.0214, 0.7283, 0.0078], ["Ga", 0.2211, 0.5312, 0.0059], ["Ga", 0.4627, 0.2526, 0.9967], ["Ga", 0.7519, 0.0025, 0.0086], ["Ga", 0.5108, 0.7503, 0.9986], ["Ga", 0.7316, 0.5091, 0.0032], ["Ti", 0.6849, 0.8129, 0.7391], ["O", 0.0455, 0.8317, 0.6641], ["O", 0.8707, 0.1056, 0.7027], ["O", 0.295, 0.4876, 0.6929], ["B", 0.1267, 0.6358, 0.887], ["O", 0.6076, 0.125, 0.4242], ["O", 0.9409, 0.7071, 0.7262], ["O", 0.1462, 0.1406, 0.5926], ["B", 0.3733, 0.0284, 0.5944], ["O", 0.1984, 0.6961, 0.7262], ["O", 0.9417, 0.1732, 0.6058], ["O", 0.2873, 0.9439, 0.5944], ["O", 0.3987, 0.8697, 0.9744], ["B", 0.2204, 0.3226, 0.9644], ["O", 0.9219, 0.3489, 0.6424], ["Ti", 0.1911, 0.0562, 0.5478], ["B", 0.9409, 0.8579, 0.6488], ["O", 0.4668, 0.0397, 0.6177], ["O", 0.2735, 0.1036, 0.7398], ["O", 0.9985, 0.4602, 0.8371], ["O", 0.6083, 0.6007, 0.887], ["B", 0.1513, 0.7106, 0.53], ["O", 0.5008, 0.6565, 0.4942], ["O", 0.9261, 0.5202, 0.7768], ["O", 0.763, 0.0159, 0.5798], ["O", 0.0779, 0.9229, 0.7438], ["O", 0.1187, 0.629, 0.9825], ["O", 0.1366, 0.0686, 0.8123], ["O", 0.4357, 0.7038, 0.6986], ["B", 0.806, 0.3593, 0.4725], ["O", 0.517, 0.9835, 0.9267], ["O", 0.4472, 0.753, 0.5766], ["Ti", 0.6485, 0.9061, 0.4937], ["Ti", 0.9891, 0.341, 0.8723], ["O", 0.6203, 0.624, 0.9855], ["O", 0.2478, 0.282, 0.4564], ["Ti", 0.4715, 0.0153, 0.8732], ["O", 0.8278, 0.8805, 0.5124], ["O", 0.9561, 0.796, 0.9573], ["O", 0.8535, 0.8753, 0.4316], ["O", 0.5883, 0.5827, 0.4357], ["O", 0.7211, 0.2746, 0.4631], ["O", 0.3856, 0.3911, 0.4208], ["O", 0.6502, 0.7656, 0.4598], ["B", 0.491, 0.9236, 0.7927], ["B", 0.2216, 0.1767, 0.4729], ["O", 0.3922, 0.8488, 0.9001], ["Ti", 0.129, 0.0641, 0.7603], ["O", 0.4816, 0.134, 0.7379], ["O", 0.7206, 0.4443, 0.7376], ["Ti", 0.6108, 0.1223, 0.9406], ["O", 0.4986, 0.3142, 0.7724], ["O", 0.2396, 0.9324, 0.514], ["B", 0.5072, 0.7839, 0.6818], ["O", 0.5791, 0.8586, 0.5367], ["B", 0.9638, 0.4503, 0.6599], ["Ti", 0.5877, 0.1583, 0.4788], ["B", 0.4607, 0.8703, 0.9366], ["O", 0.2587, 0.4439, 0.9545], ["O", 0.3045, 0.4031, 0.6131], ["O", 0.3507, 0.888, 0.4281], ["B", 0.8392, 0.9917, 0.7034], ["B", 0.0308, 0.1168, 0.5874], ["O", 0.5261, 0.9908, 0.4705], ["O", 0.6886, 0.3784, 0.8915], ["O", 0.7328, 0.6726, 0.7537], ["O", 0.7926, 0.9343, 0.7338], ["O", 0.2167, 0.0282, 0.9523], ["O", 0.1524, 0.5224, 0.9002], ["O", 0.0228, 0.1715, 0.7441], ["B", 0.5571, 0.802, 0.571], ["O", 0.5631, 0.8614, 0.7688], ["Ti", 0.8427, 0.5618, 0.7348], ["O", 0.6232, 0.7873, 0.6908], ["O", 0.1087, 0.2885, 0.9574], ["O", 0.3355, 0.093, 0.8664], ["Ti", 0.3611, 0.7033, 0.878], ["B", 0.8631, 0.3108, 0.5385], ["O", 0.7924, 0.926, 0.9637], ["B", 0.5457, 0.231, 0.7471], ["O", 0.8771, 0.3797, 0.9824], ["O", 0.8761, 0.1946, 0.529], ["O", 0.7812, 0.7594, 0.9222], ["O", 0.8878, 0.6678, 0.4639], ["O", 0.4259, 0.6582, 0.8322], ["O", 0.2186, 0.6309, 0.5056], ["O", 0.6552, 0.2424, 0.732], ["O", 0.1976, 0.7289, 0.5654], ["O", 0.5849, 0.1275, 0.8717], ["O", 0.7764, 0.522, 0.9493], ["O", 0.3712, 0.4437, 0.4867], ["O", 0.8574, 0.2901, 0.7357], ["Ti", 0.6633, 0.657, 0.9325], ["O", 0.6414, 0.8005, 0.5988], ["Ti", 0.6651, 0.4839, 0.8544], ["B", 0.3852, 0.3491, 0.4601], ["B", 0.158, 0.959, 0.9274], ["O", 0.191, 0.1693, 0.5115], ["O", 0.5229, 0.4828, 0.8155], ["B", 0.1654, 0.6335, 0.4661], ["O", 0.0747, 0.49, 0.6481], ["O", 0.6365, 0.1013, 0.9907], ["O", 0.4329, 0.3092, 0.5667], ["O", 0.8863, 0.3535, 0.575], ["O", 0.6478, 0.3284, 0.8223], ["O", 0.9238, 0.4072, 0.9151], ["B", 0.7421, 0.328, 0.7347], ["Ti", 0.7472, 0.907, 0.6184], ["O", 0.1997, 0.7337, 0.4475], ["O", 0.054, 0.7553, 0.5147], ["O", 0.0506, 0.9235, 0.4581], ["O", 0.2058, 0.6971, 0.8654], ["B", 0.9187, 0.2932, 0.6079], ["O", 0.3617, 0.1096, 0.5644], ["Ti", 0.0659, 0.7859, 0.716], ["O", 0.8625, 0.4086, 0.4422], ["O", 0.099, 0.5453, 0.4547], ["B", 0.9081, 0.5029, 0.8152], ["O", 0.7533, 0.1701, 0.9193], ["O", 0.3471, 0.5875, 0.9147], ["Ti", 0.7222, 0.232, 0.8727], ["O", 0.4582, 0.8649, 0.6553], ["O", 0.5072, 0.921, 0.8317], ["Ti", 0.306, 0.7742, 0.6003], ["O", 0.3866, 0.5683, 0.7711], ["O", 0.0142, 0.0299, 0.5579], ["Ti", 0.9346, 0.8071, 0.4798], ["B", 0.4415, 0.5725, 0.8053], ["B", 0.2522, 0.5162, 0.9222], ["O", 0.2268, 0.0769, 0.4508], ["B", 0.8623, 0.4344, 0.947], ["B", 0.8376, 0.8306, 0.9478], ["B", 0.3744, 0.404, 0.5816], ["O", 0.8293, 0.3889, 0.5104], ["O", 0.0281, 0.6888, 0.9023], ["O", 0.5154, 0.2439, 0.9465], ["O", 0.391, 0.5117, 0.5628], ["O", 0.5439, 0.7735, 0.9425], ["O", 0.144, 0.8382, 0.9342], ["O", 0.7175, 0.0562, 0.4988], ["Ti", 0.1762, 0.1082, 0.8612], ["O", 0.1261, 0.2557, 0.8715], ["O", 0.8006, 0.5286, 0.8323], ["B", 0.9145, 0.188, 0.7281], ["O", 0.9026, 0.5048, 0.6876], ["O", 0.8539, 0.9285, 0.668], ["O", 0.4633, 0.261, 0.4698], ["B", 0.0453, 0.7727, 0.9295], ["O", 0.2744, 0.6627, 0.6352], ["B", 0.5572, 0.3691, 0.801], ["B", 0.4497, 0.1976, 0.5541], ["B", 0.5229, 0.9622, 0.6426], ["Ti", 0.8435, 0.0388, 0.5368], ["Ti", 0.2314, 0.5083, 0.6462], ["Ti", 0.33, 0.6136, 0.7238], ["Ti", 0.3813, 0.5691, 0.5149], ["B", 0.3837, 0.0762, 0.7518], ["O", 0.8927, 0.8275, 0.6142], ["O", 0.5403, 0.1633, 0.5325], ["O", 0.3972, 0.9859, 0.7778], ["O", 0.6364, 0.9837, 0.6503], ["O", 0.3019, 0.268, 0.9851], ["O", 0.1092, 0.0024, 0.894], ["B", 0.5773, 0.6649, 0.4633], ["O", 0.8745, 0.2454, 0.854], ["Ti", 0.2191, 0.9206, 0.4632]]}, "definitions": "The barrier for holes is the channel's valence edge less the insulator's, and that for electrons is the insulator's conduction edge less the channel's. By our own rule, the glass's valence edge passes over one filled level for every 20 anions, which in oxides usually puts it 0.2 to 0.7 eV under the highest, and with nitrogen can put it further. Its conduction edge passes over up to as many empty levels that are spread over fewer than ten atoms.", "run_times": ["r²SCAN and HSE06 on the channel's crystal in our DFT code (8 atoms): 46 s on 16 vCPUs (Intel Xeon).", "melt, quench and vibrations of the glass with PET-MAD, 6 runs (116 atoms): 2,432 to 7,744 s each on 4 vCPUs (AMD EPYC).", "r²SCAN relaxation of the glass in our DFT code, 6 runs (116 atoms): 230 to 611 s each on 16 vCPUs (AMD EPYC, Intel Xeon).", "levels of the glass in our DFT code, once with HSE06 and twice with dielectric-dependent PBE0, 6 runs (116 atoms): 297 to 753 s each on 16 vCPUs (AMD EPYC, Intel Xeon).", "melt and quench of the insulator on the channel with PET-MAD, 10 runs (254 atoms): 1,194 to 2,046 s each on 16 vCPUs (AMD EPYC, Intel Xeon).", "r²SCAN relaxation of the stack in our DFT code, 10 runs (254 atoms): 349 to 674 s each on 16 vCPUs (AMD EPYC, Intel Xeon)."]}